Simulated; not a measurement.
{"material": "amorphous Ti₄₈Al₂₉Nb₂₃ oxide", "family": "optical oxide films and glasses", "design": {"base": "Ti", "second": "Al", "second_percent": 29, "third": "Nb", "third_percent": 23, "fourth": null, "fourth_percent": 0}, "nominal_atomic_percent": {"Al": 9.76, "Nb": 7.74, "O": 66.33, "Ti": 16.16}, "method": "One cell of this glass, which learned potentials quenched from the melt and DFT then relaxed. One cell's values scatter about the glass's. Springs kept the hot anions from pairing. So fast a quench leaves more disorder than a real glass has, and the composition may really crystallise or unmix. VASP then calculated the cells in r²SCAN+rVV10 at one k-point, without spin. A cell counts as relaxed if no force is over 0.15 eV/Å. A learned potential proposes how the ions follow a strain or a field, and directions in which it slides are pinned. That can leave one cell's modulus a fifth too high. The moduli are Voigt's averages, an upper bound. Neighbours are counted within 1.32 times the cation's usual distance to its three nearest anions, and their means are over the cations. The mean bond length averages each kind of bond's median. The formation energy is from the elements' crystals and molecules, whose runs had their own cutoff and k-meshes, with no correction. The electrons' responses are plain r²SCAN's. The spectrum is of independent electrons on a finer mesh, with the empty bands raised by HSE06's shift. Tauc's line is fitted where α is 30,000 to 200,000 per cm, and no gap is given where it ends well below the cells' lowest transitions. The index is at 633 nm, from ε∞ in a finite field, with that spectrum's dispersion.", "check_against_measurements": {"summary": "Against measurements on dense films and bulk glasses of oxides and oxynitrides, this method's mean error, and its root-mean-square error in a change, were: density 1% low and 5% (45 cases); Young's modulus 18% low and 21% (29 cases); index 1% high and 3% (34 cases); dielectric constant κ 3% low and 37% (76 cases); Tauc gap 13% low and 23% (31 cases, and 1 with no value). Over amorphous materials of all sorts, they were 1% high and 2% for 50 bond lengths, and 1% high and 13% for 53 coordination numbers. No formation energy or thermal conductivity was compared.", "properties": {"density": {"bar": "met", "least_change_taken_as_resolved": "12%"}, "Young's modulus": {"bar": "missed, with an error in a change of 21% (23% among films), against a bar of 11% and 64% for predicting no change", "least_change_taken_as_resolved": "26%"}, "refractive index": {"bar": "missed, with an error in a change of 4.1% among films, against a bar of 3.5% and 19% for predicting no change", "least_change_taken_as_resolved": "7%"}, "dielectric constant κ": {"bar": "missed, with an error in a change of 37% (45% among films), against a bar of 15% and 90% for predicting no change", "least_change_taken_as_resolved": "57%"}, "Tauc gap": {"bar": "missed, with an error in a change of 23%, against a bar of 9% and 39% for predicting no change", "least_change_taken_as_resolved": "26%"}, "mean bond length": {"bar": "missed, with an error in a change of 2.7% among films, against a bar of 2% and 22% for predicting no change", "least_change_taken_as_resolved": "4%"}, "mean coordination number": {"bar": "missed, with an error in a change of 13% (15% among films), against a bar of 10% and 69% for predicting no change", "least_change_taken_as_resolved": "17%"}}}, "atoms_in_the_cell": {"Al": 10, "Nb": 8, "O": 69, "Ti": 17}, "density_g_per_cm3": 4.031, "youngs_modulus_gpa": 115.246, "mean_coordination": 5.543, "mean_bond_length_angstrom": 1.923, "formation_energy_ev_per_atom": -3.144, "bulk_modulus_gpa": 115.747, "shear_modulus_gpa": 43.194, "failures": [], "structure_from_the_learned_potential": {"cubic_cell_side_angstrom": 10.641, "positions_angstrom": {"Al": [[2.457, 0.228, 1.301], [7.204, 0.332, 1.851], [5.398, 2.695, 5.311], [9.217, 3.489, 2.912], [4.356, 6.526, 3.194], [1.408, 4.958, 2.462], [6.375, 2.638, 7.742], [5.972, 3.808, 2.543], [5.903, 8.196, 1.314], [6.441, 5.488, 5.51]], "Nb": [[1.644, 5.408, 10.276], [8.888, 6.118, 1.137], [2.881, 1.864, 3.748], [7.649, 2.954, 0.364], [9.315, 8.271, 8.952], [6.701, 10.376, 9.364], [0.849, 8.231, 6.247], [4.494, 7.559, 6.353]], "O": [[8.9, 7.262, 2.881], [4.232, 2.962, 2.336], [9.733, 1.553, 6.418], [9.36, 8.519, 7.048], [5.626, 1.327, 8.627], [1.673, 4.45, 8.664], [7.967, 6.289, 5.033], [3.437, 1.322, 0.255], [1.429, 3.31, 6.419], [9.579, 7.712, 0.487], [9.044, 9.952, 4.862], [4.913, 8.171, 2.806], [6.572, 10.271, 3.362], [3.697, 2.942, 9.207], [0.583, 5.474, 5.296], [9.448, 10.407, 8.707], [8.213, 4.763, 10.481], [0.718, 0.356, 0.37], [2.726, 5.821, 3.426], [0.408, 8.741, 9.634], [0.842, 1.634, 8.475], [2.163, 7.172, 9.925], [1.543, 1.387, 2.33], [8.895, 6.479, 8.665], [1.628, 3.572, 3.629], [5.769, 3.69, 0.452], [3.558, 0.121, 2.78], [10.455, 7.805, 4.701], [7.57, 3.088, 8.952], [1.872, 1.027, 4.992], [9.84, 1.919, 3.438], [2.506, 10.173, 9.033], [4.87, 9.901, 9.417], [6.416, 9.772, 0.818], [6.182, 5.561, 9.128], [4.842, 6.199, 4.841], [7.778, 4.311, 2.172], [10.489, 5.403, 10.598], [7.295, 10.383, 7.454], [5.23, 5.462, 2.128], [1.974, 3.992, 1.029], [6.156, 3.985, 4.353], [2.594, 9.157, 0.796], [7.579, 1.034, 10.522], [7.536, 8.671, 9.409], [9.672, 4.225, 7.405], [6.858, 2.074, 2.053], [3.073, 1.526, 7.29], [0.71, 6.885, 7.542], [3.73, 5.103, 10.481], [3.644, 3.309, 4.964], [4.731, 1.203, 4.613], [0.764, 10.064, 6.835], [4.771, 7.542, 0.101], [3.801, 7.867, 8.053], [7.044, 2.116, 6.143], [1.352, 6.591, 1.555], [4.978, 9.151, 5.553], [10.18, 5.046, 2.611], [0.442, 9.172, 2.454], [4.998, 3.401, 6.971], [7.08, 6.846, 0.965], [6.061, 6.759, 6.821], [8.914, 10.432, 2.081], [9.058, 4.022, 4.647], [9.461, 2.623, 1.098], [7.29, 4.453, 6.811], [2.524, 7.908, 5.604], [2.956, 5.241, 6.664]], "Ti": [[8.929, 10.361, 6.704], [10.311, 1.129, 1.948], [8.681, 3.145, 6.143], [4.952, 10.059, 3.905], [2.452, 4.742, 4.942], [3.747, 3.213, 0.584], [3.76, 0.978, 8.963], [1.042, 1.448, 6.669], [9.48, 9.032, 3.357], [3.18, 3.448, 7.508], [3.456, 8.542, 9.702], [9.524, 6.101, 4.339], [0.6, 0.022, 9.251], [5.408, 5.72, 0.123], [0.965, 8.222, 0.902], [7.794, 5.051, 8.548], [0.63, 5.009, 7.127]]}}, "structure_relaxed_by_dft": {"cubic_cell_side_angstrom": 10.648, "positions_angstrom": {"Al": [[2.462, 0.22, 1.312], [7.207, 0.34, 1.851], [5.405, 2.69, 5.328], [9.226, 3.483, 2.91], [4.37, 6.522, 3.188], [1.404, 4.957, 2.459], [6.387, 2.646, 7.758], [5.979, 3.794, 2.555], [5.909, 8.207, 1.312], [6.439, 5.485, 5.512]], "Nb": [[1.653, 5.401, 10.276], [8.908, 6.136, 1.12], [2.907, 1.861, 3.75], [7.659, 2.966, 0.369], [9.33, 8.289, 8.955], [6.694, 10.388, 9.39], [0.825, 8.233, 6.237], [4.469, 7.538, 6.359]], "O": [[8.906, 7.251, 2.876], [4.231, 2.956, 2.341], [9.749, 1.565, 6.437], [9.355, 8.539, 7.043], [5.631, 1.343, 8.652], [1.684, 4.463, 8.654], [7.975, 6.297, 5.051], [3.45, 1.309, 0.269], [1.438, 3.313, 6.423], [9.56, 7.754, 0.487], [9.07, 9.977, 4.857], [4.924, 8.166, 2.803], [6.591, 10.258, 3.362], [3.679, 2.946, 9.228], [0.594, 5.484, 5.286], [9.48, 10.407, 8.705], [8.212, 4.79, 10.482], [0.726, 0.355, 0.381], [2.741, 5.815, 3.393], [0.423, 8.747, 9.649], [0.872, 1.635, 8.49], [2.176, 7.163, 9.935], [1.558, 1.391, 2.34], [8.877, 6.5, 8.654], [1.636, 3.583, 3.641], [5.768, 3.674, 0.444], [3.559, 0.108, 2.791], [10.446, 7.808, 4.685], [7.582, 3.104, 8.962], [1.889, 1.042, 5.008], [9.855, 1.917, 3.45], [2.519, 10.179, 9.034], [4.869, 9.899, 9.427], [6.398, 9.794, 0.821], [6.16, 5.556, 9.132], [4.834, 6.179, 4.839], [7.782, 4.306, 2.164], [10.496, 5.432, 10.578], [7.306, 10.404, 7.488], [5.255, 5.451, 2.132], [1.96, 3.982, 1.025], [6.164, 3.975, 4.362], [2.588, 9.161, 0.797], [7.585, 1.046, 10.536], [7.557, 8.692, 9.434], [9.682, 4.243, 7.384], [6.862, 2.081, 2.064], [3.089, 1.535, 7.298], [0.68, 6.894, 7.549], [3.73, 5.107, 10.525], [3.657, 3.302, 4.966], [4.747, 1.197, 4.615], [0.767, 10.073, 6.833], [4.772, 7.542, 0.103], [3.775, 7.869, 8.054], [7.056, 2.115, 6.159], [1.326, 6.595, 1.561], [4.957, 9.127, 5.544], [10.186, 5.037, 2.601], [0.433, 9.196, 2.454], [5.0, 3.4, 6.989], [7.084, 6.862, 0.957], [6.04, 6.746, 6.825], [8.918, 10.453, 2.066], [9.056, 4.027, 4.639], [9.467, 2.625, 1.116], [7.291, 4.453, 6.815], [2.501, 7.899, 5.601], [2.95, 5.252, 6.658]], "Ti": [[8.935, 10.386, 6.71], [10.326, 1.125, 1.956], [8.688, 3.152, 6.147], [4.965, 10.054, 3.91], [2.479, 4.753, 4.924], [3.75, 3.212, 0.584], [3.769, 0.982, 8.986], [1.049, 1.447, 6.668], [9.478, 9.045, 3.358], [3.178, 3.45, 7.517], [3.454, 8.542, 9.71], [9.526, 6.094, 4.34], [0.621, 0.025, 9.261], [5.427, 5.726, 0.136], [0.954, 8.229, 0.907], [7.78, 5.074, 8.546], [0.639, 5.023, 7.116]]}}, "run_times": ["melt and quench on the learned potential PET-MAD-S 1.6 (with VASP's single points, to correct its pressure), 6 runs (101 to 104 atoms): 3,572 to 3,899 s each on 4 vCPUs (Intel Xeon).", "r²SCAN+rVV10 relaxation in VASP, 6 runs (101 to 104 atoms): 342 to 1,423 s each on 16 vCPUs (AMD EPYC, Intel Xeon).", "r²SCAN response to a field in VASP, 4 runs (101 to 104 atoms): 1,622 to 2,593 s each on 16 vCPUs (AMD EPYC, Intel Xeon).", "r²SCAN+rVV10 force constants in VASP, 4 runs (101 to 104 atoms): 751 to 1,447 s each on 16 vCPUs (AMD EPYC, Intel Xeon).", "r²SCAN+rVV10 elastic constants in VASP, 6 runs (101 to 104 atoms): 891 to 2,250 s each on 16 vCPUs (AMD EPYC, Intel Xeon).", "HSE06 levels in VASP, 4 runs (101 to 104 atoms): 195 to 304 s each on 16 vCPUs (AMD EPYC, Intel Xeon).", "r²SCAN optical spectrum in VASP, 4 runs (101 to 104 atoms): 723 to 847 s each on 16 vCPUs (AMD EPYC, Intel Xeon)."]}